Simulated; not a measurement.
{"formula": "Zn7P10", "space_group": "Fdd2", "property": "Seebeck coefficient against doping and temperature", "of": {"carriers": "electrons"}, "method": {"name": "Boltzmann equation at a constant relaxation time, on r²SCAN's bands with spin–orbit coupling", "program": "The DFT code and BoltzTraP2 26.3.1", "known_error": "In our only tests with gaps over 1 eV in r²SCAN, on three oxides and TiCoSb, whose gaps reach 2.2 eV, it fell short of all 14 measured coefficients, typically by a third. Our checks add no k-points between the lines that a note describes, so a value can occasionally be off by several times what they show, above all where many bands cross near an edge, as in a supercell."}, "notes": ["Each mass is that of one parabolic band with as many electrons and the same conductivity or Seebeck coefficient.", "The values without an axis are for grains of all orientations side by side.", "While one sign of carrier conducts, the coefficient depends on how the relaxation time changes with energy, and not on its length. The second set of values has scattering in proportion to the density of states, which in doped crystals missed measurements by more, nearly always falling short, and sometimes had the wrong sign.", "The highest power factor is sought among the dopings of 10¹⁷ to 10²¹ per cm³ that give the coefficient the carriers' own sign, and leave the Fermi level within 0.5 eV of the gap.", "Doping only moves the Fermi level in the static crystal's bands, which is crude at 10²¹ per cm³. Phonon drag and polarons are left out, and whether the crystal can be so doped or so heated isn't calculated.", "The remaining notes are on the crystal's structure and ground state.", "The gap in r²SCAN is typically 20 to 30% too narrow, by our tests."], "structure": {"cell": {"a": 21.507, "b": 26.074, "c": 4.36}, "sites": [["Zn", "8a", 0, 0, 0], ["Zn", "16b", 0.0002, 0.2019, 0.4709], ["Zn", "16b", 0.1117, 0.2896, 0.6666], ["Zn", "16b", 0.1204, 0.4226, 0.2698], ["P", "16b", 0.036, 0.1376, 0.821], ["P", "16b", 0.0416, 0.0611, 0.6375], ["P", "16b", 0.0439, 0.4402, 0.8615], ["P", "16b", 0.0497, 0.3696, 0.5967], ["P", "16b", 0.0798, 0.2482, 0.2149]], "relaxed_in": "r²SCAN", "starting_structure": "a calculated one from the Materials Cloud three-dimensional crystals database, as copied in the data set Massive Atomic Diversity"}, "values": {"net_doping_per_cm3": [1e+18, 1e+19, 1e+20, 1e+21], "seebeck_coefficient_microvolt_per_K": {"300 K": [-484, -292, -134, -43], "600 K": [-605, -408, -223, -82], "900 K": [-671, -473, -281, -116]}, "seebeck_coefficient_with_scattering_by_density_of_states_microvolt_per_K": {"300 K": [-401, -209, -51, -9], "600 K": [-511, -315, -133, -24], "900 K": [-581, -383, -193, -46]}, "seebeck_coefficient_by_axis_microvolt_per_K": {"a": {"300 K": [-465, -272, -109, -53], "600 K": [-575, -378, -194, -87], "900 K": [-650, -453, -262, -121]}, "b": {"300 K": [-482, -290, -135, -39], "600 K": [-605, -408, -223, null], "900 K": [-671, -474, -281, null]}, "c": {"300 K": [-495, -303, -144, -42], "600 K": [-615, -418, -232, -80], "900 K": [-677, -479, -286, -115]}}, "conductivity_over_relaxation_time_1e18_per_ohm_m_s": {"300 K": [0.054, 0.53, 4.6, 25], "600 K": [0.039, 0.39, 3.5, 23], "900 K": [0.03, 0.3, 2.8, 21]}, "conductivity_over_relaxation_time_by_axis_1e18_per_ohm_m_s": {"a": {"300 K": [0.038, 0.37, 2.8, 8.6], "600 K": [0.022, 0.22, 1.9, 9.4], "900 K": [0.015, 0.15, 1.4, 8.9]}, "b": {"300 K": [0.044, 0.43, 3.6, 19], "600 K": [0.031, 0.31, 2.8, 18], "900 K": [0.024, 0.23, 2.2, null]}, "c": {"300 K": [0.081, 0.81, 7.5, 48], "600 K": [0.064, 0.64, 6.0, 42], "900 K": [0.051, 0.51, 4.9, 37]}}, "undoped_seebeck_coefficient_microvolt_per_K": {"900 K": -460}, "undoped_seebeck_coefficient_with_scattering_by_density_of_states_microvolt_per_K": {"900 K": -743}, "undoped_seebeck_coefficient_by_axis_microvolt_per_K": {"a": {"900 K": 151}, "b": {"900 K": -586}, "c": {"900 K": -726}}, "undoped_conductivity_over_relaxation_time_1e18_per_ohm_m_s": {"900 K": 0.00029}, "undoped_conductivity_over_relaxation_time_by_axis_1e18_per_ohm_m_s": {"a": {"900 K": 0.00023}, "b": {"900 K": 0.00021}, "c": {"900 K": 0.00042}}, "undoped_carriers_of_each_sign_per_cm3": {"900 K": 7000000000000000.0}, "fermi_level_above_the_conduction_band_bottom_eV": {"300 K": [-0.08, -0.01, 0.07, 0.23], "600 K": [-0.23, -0.11, 0.02, 0.22], "900 K": [-0.41, -0.23, -0.05, 0.19]}, "conductivity_mass_in_electron_masses": {"300 K": [0.52, 0.53, 0.61, 1.1], "600 K": [0.72, 0.73, 0.79, 1.2], "900 K": [0.95, 0.95, 1.0, 1.4]}, "seebeck_mass_in_electron_masses": {"300 K": [0.93, 0.96, 1.1, 1.4], "600 K": [1.2, 1.2, 1.3, 1.4], "900 K": [1.3, 1.3, 1.3, 1.4]}, "highest_power_factor_over_relaxation_time_1e10_W_per_m_K2_s": {"300 K": 8.4, "600 K": 20, "900 K": 31}, "doping_at_that_power_factor_per_cm3": {"300 K": 1e+20, "600 K": 3e+20, "900 K": 5e+20}, "seebeck_coefficient_at_that_power_factor_microvolt_per_K": {"300 K": -128, "600 K": -152, "900 K": -163}, "gap_of_these_bands_eV": 1.68}, "ground_state": {"method": "r²SCAN", "program": "dft", "energy_above_hull_meV_per_atom": 71, "magnetic_order": "none"}, "notes_on_the_results": {"notes": ["The bands have a gap of 1.68 eV, against a gap of 1.68 eV without spin–orbit coupling.", "The sums count the calculated bands' states within 1.2 eV of the band edges, with BoltzTraP2's limit on the Fermi function's argument (fd._FD_XMAX) set to 60. For the second set, our script finds the mean squared velocity at each energy in bins of 0.005 meV, on up to eight randomly shifted k-meshes.", "BoltzTraP2 interpolated the bands from 279 k-points that symmetry leaves distinct, and misses further points near the edges by about 2 meV. The crystal's lattice planes lie up to 13.0 Å apart, so each k-point near a band edge was put on a line of 12 across the zone, at right angles to those planes. As a check, the sums were repeated with lines of half as many, and with a Fourier series that is smoother from one line to the next, each time with other random shifts. That changes the given tables of Seebeck coefficients and conductivities by 5% or less, with a coefficient's size taken as at least 86 μV/K and at most 500. Any that it changes by over 5%, or doesn't give, is null, as is an axis's coefficient wherever its conductivity is. So is any mass or power factor that rests on one, or itself changes by over 10%, or whose best doping isn't settled.", "The undoped values hang on the gap, and the coefficient above all on the assumption that electrons and holes have the same relaxation time. At 900 K they hold only for a perfect crystal, since a real one's defects can outnumber so few carriers. At 300 and 600 K so few carriers cross the gap that they aren't given."]}, "run_times": {"this_property": ["r²SCAN+SOC single point with band energies, 3 runs (34 atoms, 24 k-points): from 1.9 min (bands at 43 k-points) to 4.3 min (bands at 90 k-points) on 16 vCPUs (Intel Xeon), summing to 8.4 min.", "r²SCAN+SOC single point with band energies, 2 runs (34 atoms, 24 k-points, bands at 84 k-points): 7.0 to 11 min each on 16 vCPUs (Intel Xeon).", "BoltzTraP2, band interpolation and Boltzmann transport, 3 runs (34 atoms, 50 bands): from 25 s to 29 s (both of those: 279 irreducible k-points) on 4 vCPUs (Intel Xeon), summing to 80 s.", "Together these used 7.2 vCPU-hours."]}}